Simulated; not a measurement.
{"series": "Ions by the loss of SH from GaMeₙ(SH), in the gas", "what_changes": "the number of Me ligands, n", "about": "These values are gathered from the members' own records, and the series may have further members that aren't given here. A pair of members is compared in the methods that have both. The methods disagree on it if two put it in opposite orders, each by more than any stated margin, and it's otherwise too close to tell if one is within that margin. Signs are counted likewise. A percentage is null where the mean size is within the margin. Agreement between methods doesn't show that they're right.", "quantities": [{"quantity": "the threshold at 0 K of dissociative attachment, with the electron on what is lost, in eV", "methods_and_checks": ["A threshold is the least energy that an electron has to bring for the parts at rest, with no barrier or resonance calculated, and a negative one means that the step gives out energy. Single points in PySCF, in a triple-zeta basis with diffuse functions (quadruple zeta for CCSD(T)), on ωB97X-D3(BJ) structures, with a shared spin–orbit shift and, unless the value is vertical, zero-point energy. A member may never have been made. Each ion has the lowest form that any start reached. Other isomers weren't searched for, and may lie lower. Thresholds of attachment aren't checked against measurements."], "members": [{"member": "e⁻ + Ga(SH) → Ga + SH⁻", "ωB97M-V": 1.27, "PBE0-D3(BJ)": 1.35, "r²SCAN-D4": 1.35, "B2GP-PLYP-D3(BJ)": 1.38, "CCSD(T)": 1.29}, {"member": "e⁻ + GaMe(SH) → GaMe + SH⁻", "ωB97M-V": -0.29, "PBE0-D3(BJ)": -0.05, "r²SCAN-D4": 0.03, "B2GP-PLYP-D3(BJ)": -0.13, "CCSD(T)": -0.27}, {"member": "e⁻ + GaMe2(SH) → GaMe2 + SH⁻", "ωB97M-V": 1.54, "PBE0-D3(BJ)": 1.58, "r²SCAN-D4": 1.54, "B2GP-PLYP-D3(BJ)": 1.63, "CCSD(T)": 1.6}], "agreement": {"margin": 0.05, "all methods": {"on_each_member's_sign": {"agree": 2, "disagree": 0, "too_close_to_tell": 1}, "on_each_pair's_order": {"agree": 3, "disagree": 0}}, "PBE0-D3(BJ) against ωB97M-V": {"on_each_member's_sign": {"agree": 2, "disagree": 0, "too_close_to_tell": 1}, "on_each_pair's_order": {"agree": 3, "disagree": 0}, "mean_difference": 0.12, "mean_absolute_difference_as_percent_of_the_mean_size": 11.6, "mean_absolute_difference_in_changes_between_members_as_percent_of_their_mean_size": 10.9}, "r²SCAN-D4 against ωB97M-V": {"on_each_member's_sign": {"agree": 2, "disagree": 0, "too_close_to_tell": 1}, "on_each_pair's_order": {"agree": 3, "disagree": 0}, "mean_difference": 0.133, "mean_absolute_difference_as_percent_of_the_mean_size": 12.9, "mean_absolute_difference_in_changes_between_members_as_percent_of_their_mean_size": 17.5}, "B2GP-PLYP-D3(BJ) against ωB97M-V": {"on_each_member's_sign": {"agree": 3, "disagree": 0}, "on_each_pair's_order": {"agree": 3, "disagree": 0}, "mean_difference": 0.12, "mean_absolute_difference_as_percent_of_the_mean_size": 11.6, "mean_absolute_difference_in_changes_between_members_as_percent_of_their_mean_size": 3.8}, "CCSD(T) against ωB97M-V": {"on_each_member's_sign": {"agree": 3, "disagree": 0}, "on_each_pair's_order": {"agree": 3, "disagree": 0}, "mean_difference": 0.0333, "mean_absolute_difference_as_percent_of_the_mean_size": 3.2, "mean_absolute_difference_in_changes_between_members_as_percent_of_their_mean_size": 2.2}}}, {"quantity": "the threshold at 0 K of dissociative ionisation, in eV", "methods_and_checks": ["A threshold is the least energy that an electron has to bring for the parts at rest, with no barrier or resonance calculated, and a negative one means that the step gives out energy. Single points in PySCF, in a triple-zeta basis with diffuse functions (quadruple zeta for CCSD(T)), on ωB97X-D3(BJ) structures, with a shared spin–orbit shift and, unless the value is vertical, zero-point energy. A member may never have been made. Each ion has the lowest form that any start reached. Other isomers weren't searched for, and may lie lower. The check that follows covers only the members that are marked as within it. On 16 measured thresholds of dissociative ionisation (of halomethanes, three hydrides and three carbonyls), ωB97M-V is off by a mean of 0.25 eV (2.1%), which passes the limit of 3% that was set beforehand, as do its trends."], "members": [{"member": "e⁻ + Ga(SH) → Ga⁺ + SH + 2 e⁻", "ωB97M-V": 9.45, "PBE0-D3(BJ)": 9.58, "r²SCAN-D4": 9.72, "B2GP-PLYP-D3(BJ)": 9.51, "CCSD(T)": 9.51}, {"member": "e⁻ + GaMe(SH) → GaMe⁺ + SH + 2 e⁻", "ωB97M-V": 9.8, "PBE0-D3(BJ)": 9.86, "r²SCAN-D4": 9.96, "B2GP-PLYP-D3(BJ)": 9.81, "CCSD(T)": 9.87}, {"member": "e⁻ + GaMe2(SH) → GaMe2⁺ + SH + 2 e⁻", "ωB97M-V": 9.69, "PBE0-D3(BJ)": 9.68, "r²SCAN-D4": 9.75, "B2GP-PLYP-D3(BJ)": 9.69, "CCSD(T)": 9.81}], "agreement": {"margin": 0.05, "all methods": {"on_each_member's_sign": {"agree": 3, "disagree": 0}, "on_each_pair's_order": {"agree": 2, "disagree": 0, "too_close_to_tell": 1}}, "PBE0-D3(BJ) against ωB97M-V": {"on_each_member's_sign": {"agree": 3, "disagree": 0}, "on_each_pair's_order": {"agree": 3, "disagree": 0}, "mean_difference": 0.06, "mean_absolute_difference_as_percent_of_the_mean_size": 0.7, "mean_absolute_difference_in_changes_between_members_as_percent_of_their_mean_size": 40.0}, "r²SCAN-D4 against ωB97M-V": {"on_each_member's_sign": {"agree": 3, "disagree": 0}, "on_each_pair's_order": {"agree": 2, "disagree": 0, "too_close_to_tell": 1}, "mean_difference": 0.163, "mean_absolute_difference_as_percent_of_the_mean_size": 1.7, "mean_absolute_difference_in_changes_between_members_as_percent_of_their_mean_size": 60.0}, "B2GP-PLYP-D3(BJ) against ωB97M-V": {"on_each_member's_sign": {"agree": 3, "disagree": 0}, "on_each_pair's_order": {"agree": 3, "disagree": 0}, "mean_difference": 0.0233, "mean_absolute_difference_as_percent_of_the_mean_size": 0.2, "mean_absolute_difference_in_changes_between_members_as_percent_of_their_mean_size": 17.1}, "CCSD(T) against ωB97M-V": {"on_each_member's_sign": {"agree": 3, "disagree": 0}, "on_each_pair's_order": {"agree": 3, "disagree": 0}, "mean_difference": 0.0833, "mean_absolute_difference_as_percent_of_the_mean_size": 0.9, "mean_absolute_difference_in_changes_between_members_as_percent_of_their_mean_size": 17.1}}}, {"quantity": "the threshold at 0 K of dissociative attachment, with the electron on what remains, in eV", "methods_and_checks": ["A threshold is the least energy that an electron has to bring for the parts at rest, with no barrier or resonance calculated, and a negative one means that the step gives out energy. Single points in PySCF, in a triple-zeta basis with diffuse functions (quadruple zeta for CCSD(T)), on ωB97X-D3(BJ) structures, with a shared spin–orbit shift and, unless the value is vertical, zero-point energy. A member may never have been made. Each ion has the lowest form that any start reached. Other isomers weren't searched for, and may lie lower. Thresholds of attachment aren't checked against measurements."], "members": [{"member": "e⁻ + Ga(SH) → Ga⁻ + SH", "note": "One determinant may give only part of the spin–orbit lowering of the free Ga⁻, so thresholds that produce it may be too high.", "ωB97M-V": 3.36, "PBE0-D3(BJ)": 3.21, "r²SCAN-D4": 3.14, "B2GP-PLYP-D3(BJ)": 3.39, "CCSD(T)": 3.28}, {"member": "e⁻ + GaMe2(SH) → GaMe2⁻ + SH", "ωB97M-V": 2.83, "PBE0-D3(BJ)": 2.89, "r²SCAN-D4": 2.86, "B2GP-PLYP-D3(BJ)": 2.88, "CCSD(T)": 2.8}], "agreement": {"margin": 0.05, "all methods": {"on_each_member's_sign": {"agree": 2, "disagree": 0}, "on_each_pair's_order": {"agree": 1, "disagree": 0}}, "PBE0-D3(BJ) against ωB97M-V": {"on_each_member's_sign": {"agree": 2, "disagree": 0}, "on_each_pair's_order": {"agree": 1, "disagree": 0}, "mean_difference": -0.045, "mean_absolute_difference_as_percent_of_the_mean_size": 3.4, "mean_absolute_difference_in_changes_between_members_as_percent_of_their_mean_size": 39.6}, "r²SCAN-D4 against ωB97M-V": {"on_each_member's_sign": {"agree": 2, "disagree": 0}, "on_each_pair's_order": {"agree": 1, "disagree": 0}, "mean_difference": -0.095, "mean_absolute_difference_as_percent_of_the_mean_size": 4.0, "mean_absolute_difference_in_changes_between_members_as_percent_of_their_mean_size": 47.2}, "B2GP-PLYP-D3(BJ) against ωB97M-V": {"on_each_member's_sign": {"agree": 2, "disagree": 0}, "on_each_pair's_order": {"agree": 1, "disagree": 0}, "mean_difference": 0.04, "mean_absolute_difference_as_percent_of_the_mean_size": 1.3, "mean_absolute_difference_in_changes_between_members_as_percent_of_their_mean_size": 3.8}, "CCSD(T) against ωB97M-V": {"on_each_member's_sign": {"agree": 2, "disagree": 0}, "on_each_pair's_order": {"agree": 1, "disagree": 0}, "mean_difference": -0.055, "mean_absolute_difference_as_percent_of_the_mean_size": 1.8, "mean_absolute_difference_in_changes_between_members_as_percent_of_their_mean_size": 9.4}}}]}